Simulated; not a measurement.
{"formula": "Fe6AlSi", "space_group": "P4/mmm", "property": "optical response and colour of a metal", "method": {"name": "r²SCAN", "program": "dft", "known_error": "In our tests on 21 metals, its reflectance near 633 nm missed the measured one by 4 percentage points in the median, but by 19 to 28 in copper, TiN and AuAl₂, and in an earlier test by 38 in VN."}, "notes": ["The spectrum is that of independent particles, without local fields or spin–orbit coupling. The free electrons' damping isn't calculated, but taken as 0.1 eV. The transitions between bands are smeared by 0.1 eV, and their lifetimes, which would smooth peaks and dips, are left out.", "A reflectance is a flat surface's at normal incidence, and the colour is that of its mirror reflection in daylight. They and ε are means over polarisations. The film is free-standing and has that mean ε, and the sunlight is AM1.5G. The sphere is far smaller than the wavelength, and a value for a range is a mean over photon energy.", "These are the figures of the magnetic order that is given, and can change much with that order. The plasma energy and colour can be far off if the moments are false.", "The lowest plasmon is taken as the first energy at which ε₁ rises through zero with an ε₂ under 2, or under 5 if that zero is sharp. The strongest peak of energy loss can lie far higher. Over 8 eV ε₁ often grazes zero, so the plasmon can be many eV wide, and another zero could have counted. Its energy hasn't been tested against measurement.", "The remaining notes are on the crystal's structure and ground state.", "r²SCAN puts the magnetic metals Cr, Fe and Co too low in energy beside many of their compounds, so one that has been made can seem unstable, most of all where that element is among its competing phases.", "r²SCAN can give a metal moments that are too large, or that the real one lacks, and can choose the wrong order."], "values": {"unscreened_plasma_energy_of_free_electrons_eV": 3.92, "polarisation_of_plasmon_and_onset": "none, as they are those of the mean ε", "lowest_plasmon_eV": 19.57, "interband_onset_eV": null, "reflectance_percent": {"450 nm": 53, "550 nm": 62, "633 nm": 67, "650 nm": 66}, "permittivity_at_633_nm": {"ε1": -11, "ε2": 28}, "interband_ε2": {"0.5 eV": 50, "0.75 eV": 45, "1 eV": 46, "1.25 eV": 40, "1.5 eV": 39, "2 eV": 26, "3 eV": 14, "5 eV": 7.1}, "plasmonic_quality_−ε1/ε2_at_633_nm": 0.4, "colour_CIELAB": {"L*": 83, "a*": 1, "b*": 8, "C*": 8}, "sunlight_absorbed_by_an_opaque_piece_percent": 37, "daylight_through_a_10_nm_film_percent": 22, "width_of_hyperbolic_range_eV": 0.0, "absorption_of_a_small_sphere_in_water_um2_per_um3": {"400 to 700 nm": 15, "700 to 1350 nm": 3.6}, "mean_interband_ε2_from_800_to_2500_nm": 43}, "structure": {"cell": {"a": 3.609, "c": 7.251}, "sites": [["Fe", "1a", 0, 0, 0], ["Fe", "1b", 0, 0, 0.5], ["Fe", "4i", 0, 0.5, 0.2554], ["Al", "1c", 0.5, 0.5, 0], ["Si", "1d", 0.5, 0.5, 0.5]], "relaxed_in": "r²SCAN", "starting_structure": "a guess, made by putting other elements into another crystal's structure, and relaxing or resizing it with learned potentials"}, "ground_state": {"method": "r²SCAN", "program": "dft", "energy_above_hull_meV_per_atom": 9, "magnetic_order": "ferromagnetic"}, "notes_on_the_results": {"notes": ["The mean ε₁ first rises through zero at 0.67 eV, but with an ε₂ of 47 that is too damped to count as a plasmon. The lowest zero that is sharp, or has little loss, is the plasmon at 19.57 eV.", "Up to 8 eV, the mean ε₂ of the transitions between bands has a local peak of 9.3 at 4.6 eV. It is already over 1 at 0.3 eV, the lowest energy that is looked at, so no onset is given. A clear window, in which it stays under 1 just above the plasmon, is looked for only where the plasmon lies under 5 eV.", "Between 0.5 and 5 eV, a small sphere of it in water absorbs with its most prominent peak at 3.96 eV, where its cross-section for each volume is 55 μm² per μm³ and ε is −1.4 + 6.6i. By 5 eV that cross-section has risen further, to 68. The sphere's plasmon needs ε₁ near −3.5 and a small ε₂.", "From 7.28 eV to 7.48 eV, ε₁ is negative for one polarisation and positive for another, and that is the widest of several such stretches. But to count as hyperbolic it has to be larger in size than ε₂ in both, and no such range is 0.05 eV wide. Within that stretch it comes nearest at 7.36 eV, where ε is −0.29 + 6.1i across c and 0.22 + 5.9i along c."]}, "run_times": {"this_property": ["r²SCAN single point with independent-particle optics (8 atoms, 968 k-points, 62 empty bands, spin-polarised): 57 min on 4 vCPUs (AMD EPYC)."]}}